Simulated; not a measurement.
{"formula": "CsBiSnSe4", "space_group": "P2_1/m", "property": "Mössbauer parameters", "of": {"nucleus": "119Sn"}, "method": {"name": "r²SCAN+rVV10", "program": "dft", "known_error": "In our tests its isomer shifts missed 27 measured ones by 0.12 mm/s on average, and its splittings were typically a quarter off, and too large for tin(II)."}, "notes": ["The parameters are for atoms at rest. Velocities are for the γ ray of 23.87 keV. The splitting has the sign of eQVzz, for the excited level's tabulated quadrupole moment Q of −132 mb (Stone, IAEA, INDC(NDS)-0833, 2021).", "The isomer shift is against CaSnO₃ or SnO₂, from the density at the nucleus by a straight line that is fitted to the measured shifts of 27 sites. How well it ranks similar crystals hasn't been tested.", "Spin–orbit coupling is left out, which can move the gradients at and beside Bi and Sn. In our tests it moved some heavy elements' by next to nothing, and Bi's in Bi₂Se₃ by over half.", "Where the asymmetry is near 1, the signs and Vzz's axis say little.", "The remaining notes are on the crystal's structure and ground state.", "Without spin–orbit coupling, the gap in r²SCAN+rVV10 of a compound of Pb, Bi or Po can be far wider than the real one, as it is in PbTe and Bi₂Te₃.", "With spin–orbit coupling a gap in r²SCAN+rVV10 is usually too narrow, so it needn't be nearer the real one than the gap without."], "structure": {"cell": {"a": 6.946, "b": 7.288, "c": 9.842, "beta": 109.69}, "sites": [["Cs", "2e", 0.2523, 0.25, 0.446], ["Bi", "2e", 0.2832, 0.25, 0.9698], ["Sn", "2e", 0.7248, 0.25, 0.8309], ["Se", "2e", 0.9299, 0.25, 0.6682], ["Se", "2e", 0.9627, 0.25, 0.0872], ["Se", "4f", 0.4741, 0.5154, 0.7949]], "relaxed_in": "r²SCAN+rVV10", "starting_structure": "a calculated one from the Alexandria database"}, "values": {"sites": {"Sn": {"isomer_shift_mm_per_s": 1.5, "quadrupole_splitting_mm_per_s": 0.5, "Vzz_1e21_V_per_m2": -5.47, "asymmetry": 0.84, "Vzz_axis": "towards a neighbouring Se"}}}, "ground_state": {"method": "r²SCAN+rVV10", "program": "dft", "energy_above_hull_meV_per_atom": 36, "magnetic_order": "none"}, "notes_on_the_results": {"notes": ["By Löwdin's projections, Sn's valence shell holds 1.22 s and 2.12 p electrons, of which the p orbital along the axis of Vzz holds 0.72 electrons, and the two across it 0.70 each on average. These counts move charge from anions to cations, so they compare only between sites with like neighbours, and to about 0.03 electron. In our tests an imbalance of under 0.2 electron followed the gradient poorly. In a few test crystals an s electron was worth about +3.6 mm/s of shift, and a p electron −0.4."]}, "run_times": {"this_property": ["r²SCAN+rVV10 single point with electric field gradients (14 atoms, 90 k-points): 51 s on 16 vCPUs (Intel Xeon).", "r²SCAN+rVV10 single point (14 atoms, 90 k-points): 28 s on 16 vCPUs (Intel Xeon).", "Together these used 21 vCPU-minutes."]}}